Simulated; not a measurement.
{"formula": "K2IrAgH6", "space_group": "P-3m1", "property": "effective masses", "method": {"name": "r²SCAN without spin–orbit coupling or phonons, as the bare bands' conductivity masses, averaged over each edge's carriers at 300 K", "program": "The DFT code and BoltzTraP2 26.3.1"}, "notes": ["A carrier's mass is the harmonic mean over directions.", "The distance to the next band is the least at one k-point, among the states within 0.1 eV of the edge.", "The remaining notes are on the crystal's structure and ground state.", "The gap in r²SCAN is typically 20 to 30% too narrow, by our tests.", "With spin–orbit coupling a gap in r²SCAN is usually too narrow, so it needn't be nearer the real one than the gap without."], "caution": "Some of these results are doubtful; see the notes after them.", "values": {"electron_mass_mₑ": 0.69, "electron_masses_by_direction_mₑ": {"in the ab plane": 0.78, "along c": 0.55}, "electron_density_of_states_mass_mₑ": 1.5, "effective_density_of_conduction_states_at_300_K_per_cm3": 4.7e+19, "conduction_bottom_at": "L", "distance_to_the_next_conduction_band_eV": 0.86, "hole_mass_mₑ": 15, "hole_masses_by_direction_mₑ": {"in the ab plane": 24, "along c": 8.3}, "hole_density_of_states_mass_mₑ": 34, "effective_density_of_valence_states_at_300_K_per_cm3": 4.9e+21, "valence_top_at": "M", "distance_to_the_next_valence_band_eV": 0.0}, "structure": {"cell": {"a": 5.715, "c": 5.36}, "sites": [["K", "2d", "1/3", "2/3", 0.2127], ["Ir", "1a", 0, 0, 0], ["Ag", "1b", 0, 0, 0.5], ["H", "6i", 0.1415, 0.8585, 0.8271]], "relaxed_in": "r²SCAN", "starting_structure": "a calculated one from the Alexandria database"}, "ground_state": {"method": "r²SCAN", "program": "dft", "energy_above_hull_meV_per_atom": 31, "magnetic_order": "none"}, "notes_on_the_results": {"notes": ["HSE06 puts the valence top at L, so the holes' masses may differ from these."], "on_the_method": {"known_error": "We have no test on bands as narrow as its holes', whose masses depend strongly on the functional, and whose real carriers often hop as small polarons."}}, "run_times": {"this_property": ["r²SCAN single point with band energies (10 atoms, 80 k-points, bands at 52 k-points): 8 s on 4 vCPUs (Intel Xeon).", "r²SCAN single point with band energies, 4 runs (10 atoms, 80 k-points): from 4 s (bands at 149 k-points) to 7 s (bands at 320 k-points) on 16 vCPUs (Intel Xeon), summing to 24 s.", "BoltzTraP2, band interpolation and Boltzmann transport (10 atoms, 6 bands, 436 irreducible k-points): 10 s on 4 vCPUs (AMD EPYC).", "Together these used 7.6 vCPU-minutes."]}}